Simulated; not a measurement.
{"formula": "Ba3Ta2Se9", "space_group": "P2_1/c", "property": "formation and cohesive energy", "units": {"formation energy": "eV per atom", "cohesive energy": "eV per atom"}, "notes": ["The measured volume is a single paper's, mostly at room temperature, and other papers' can differ from it by 1 or 2%.", "These energies are for 0 K, without zero-point motion, and without spin–orbit coupling unless their method names it.", "The starting structure is a measured one from the Crystallography Open Database, with 56 atoms in the primitive cell.", "A method without structure_from relaxed the crystal itself. Its time sums all of its runs on this crystal, with any search of magnetic orders. A method with structure_from starts from that ground state, whose runs its time leaves out, and so does one with relaxed_again_from, which then relaxes the crystal by its own method. Runs on elements and free atoms, which many crystals share, are mostly left out too. Machines differ, so like runs' times can differ severalfold. K-points are counted before symmetry."], "caution": "Some of these results are doubtful; see the notes after them.", "calculated": {"the local density approximation": [{"method": "LDA", "program": "our DFT code", "notes": ["Its PAW files were made for PBE, and in tests two programs' LDA formation energies typically differed by 0.01 eV per atom, and by 0.02 in oxides."], "values": {"formation energy": -1.299}, "volume_above_measured_percent": -6.6, "vCPU_hours": 4.5, "longest_run": "Our DFT code, LDA single point (56 atoms, 32 k-points): 4.5 min on 16 vCPUs (Intel Xeon)"}], "GGAs": [{"method": "AM05", "program": "VASP 6.6.1", "values": {"formation energy": -1.269}, "volume_above_measured_percent": -0.1}, {"method": "BLYP", "program": "our DFT code", "caution": "Some of these results are doubtful; see the notes after them.", "values": {"formation energy": -1.356}, "volume_above_measured_percent": 22.0, "vCPU_hours": 2.1, "longest_run": "Our DFT code, BLYP relaxation (56 atoms, 4 k-points, 11 steps): 1.7 min on 16 vCPUs (Intel Xeon)"}, {"method": "PBE", "program": "VASP 6.6.1", "values": {"formation energy": -1.295}, "volume_above_measured_percent": 4.9}, {"method": "PBE", "program": "our DFT code", "values": {"formation energy": -1.298}, "volume_above_measured_percent": 5.0, "vCPU_hours": 1.9, "longest_run": "Our DFT code, PBE single point (56 atoms, 30 k-points): 78 s on 16 vCPUs (Intel Xeon)"}, {"method": "PBEsol", "program": "our DFT code", "values": {"formation energy": -1.29}, "volume_above_measured_percent": -2.7, "vCPU_hours": 2.4, "longest_run": "Our DFT code, PBEsol single point with band energies (56 atoms, 8 k-points, bands at 33 k-points): 3.4 min on 16 vCPUs (Intel Xeon)"}, {"method": "PBEsol", "program": "VASP 6.6.1", "values": {"formation energy": -1.287}, "volume_above_measured_percent": -2.6}, {"method": "revPBE", "program": "our DFT code", "caution": "Some of these results are doubtful; see the notes after them.", "values": {"formation energy": -1.253}, "volume_above_measured_percent": 14.6, "vCPU_hours": 2.6, "longest_run": "Our DFT code, revPBE relaxation (56 atoms, 6 k-points, 14 steps): 1.9 min on 16 vCPUs (Intel Xeon)"}, {"method": "RPBE", "program": "our DFT code", "caution": "Some of these results are doubtful; see the notes after them.", "values": {"formation energy": -1.243}, "volume_above_measured_percent": 17.8, "vCPU_hours": 3.6, "longest_run": "Our DFT code, RPBE relaxation (56 atoms, 6 k-points, 16 steps): 4.3 min on 16 vCPUs (Intel Xeon)"}], "GGAs with dispersion forces": [{"method": "BEEF-vdW", "program": "VASP 6.6.1", "values": {"formation energy": -1.318}, "volume_above_measured_percent": 6.7}, {"method": "optB86b-vdW", "program": "VASP 6.6.1", "values": {"formation energy": -1.331}, "volume_above_measured_percent": -0.8}, {"method": "optB88-vdW", "program": "VASP 6.6.1", "values": {"formation energy": -1.366}, "volume_above_measured_percent": 1.6}, {"method": "PBE+D3", "program": "our DFT code", "values": {"formation energy": -1.298}, "volume_above_measured_percent": -2.0, "vCPU_hours": 1.7, "longest_run": "Our DFT code, PBE+D3 relaxation (56 atoms, 6 k-points, 12 steps): 84 s on 16 vCPUs (AMD EPYC)"}, {"method": "rev-vdW-DF2", "program": "VASP 6.6.1", "values": {"formation energy": -1.323}, "volume_above_measured_percent": -0.5}, {"method": "revPBE+D3", "program": "our DFT code", "values": {"formation energy": -1.283}, "volume_above_measured_percent": -3.6, "vCPU_hours": 2.7, "longest_run": "Our DFT code, revPBE+D3 relaxation (56 atoms, 6 k-points, 9 steps): 2.6 min on 16 vCPUs (Intel Xeon)"}, {"method": "rVV10", "program": "VASP 6.6.1", "values": {"formation energy": -1.287}, "volume_above_measured_percent": 3.6}, {"method": "vdW-DF-cx", "program": "VASP 6.6.1", "values": {"formation energy": -1.318}, "volume_above_measured_percent": -2.6}, {"method": "vdW-DF2", "program": "VASP 6.6.1", "values": {"formation energy": -1.37}, "volume_above_measured_percent": 13.1}, {"method": "vdW-DF3-opt2", "program": "VASP 6.6.1", "values": {"formation energy": -1.32}, "volume_above_measured_percent": -1.2}], "meta-GGAs": [{"method": "LAK", "program": "VASP 6.6.1", "values": {"formation energy": -1.446}, "volume_above_measured_percent": 8.4}, {"method": "MS2", "program": "VASP 6.6.1", "values": {"formation energy": -1.36}, "volume_above_measured_percent": 1.9}, {"method": "revTPSS", "program": "VASP 6.6.1", "notes": ["In our tests this functional took one or more elements, which it isn't run on, to energies that seem too low by over 0.1 eV per atom. A compound could do the same."], "values": {"formation energy": -1.363}, "volume_above_measured_percent": 0.5}, {"method": "r²SCAN", "program": "our DFT code", "values": {"formation energy": -1.511, "cohesive energy": 4.71}, "volume_above_measured_percent": 3.5, "vCPU_hours": 1.8, "longest_run": "Our DFT code, r²SCAN single point (56 atoms, 30 k-points): 5.2 min on 4 vCPUs (Intel Xeon Platinum 8375C)"}, {"method": "r²SCAN", "program": "VASP 6.6.1", "values": {"formation energy": -1.511, "cohesive energy": 4.7}, "volume_above_measured_percent": 3.5}, {"method": "r²SCAN+D3", "program": "our DFT code", "values": {"formation energy": -1.515}, "volume_above_measured_percent": 0.4, "vCPU_hours": 3.4, "longest_run": "Our DFT code, r²SCAN+D3 single point (56 atoms, 6 k-points, spin-polarised): 2.4 min on 16 vCPUs (Intel Xeon)"}, {"method": "r²SCAN+D4", "program": "our DFT code", "values": {"formation energy": -1.512}, "volume_above_measured_percent": 1.6, "vCPU_hours": 2.6, "longest_run": "Our DFT code, r²SCAN+D4 relaxation (56 atoms, 6 k-points, 11 steps): 2.7 min on 16 vCPUs (Intel Xeon)"}, {"method": "r²SCAN+rVV10", "program": "our DFT code", "values": {"formation energy": -1.513, "cohesive energy": 4.92}, "volume_above_measured_percent": 0.3, "vCPU_hours": 1.4, "H100_GPU_hours": 0.0013, "longest_run": "Our DFT code, r²SCAN+rVV10 single point (56 atoms, 6 k-points, spin-polarised): 2.0 min on 4 vCPUs (Intel Xeon 6975P-C)"}, {"method": "r²SCAN-L", "program": "VASP 6.6.1", "notes": ["In our tests this functional took one or more elements, which it isn't run on, to energies that seem too low by over 0.1 eV per atom. A compound could do the same."], "values": {"formation energy": -1.452}, "volume_above_measured_percent": 2.9}, {"method": "r²SCAN+rVV10, corrected for spin–orbit coupling", "program": "our DFT code", "structure_from": "r²SCAN+rVV10", "spin_orbit_shift_from": {"formation energy": "r²SCAN+rVV10+SOC in our DFT code"}, "values": {"formation energy": -1.512}, "vCPU_hours": 0.55, "longest_run": "Our DFT code, r²SCAN+rVV10+SOC single point with band energies (56 atoms, 4 k-points, bands at 13 k-points): 2.1 min on 16 vCPUs (AMD EPYC)"}, {"method": "r²SCAN, corrected for spin–orbit coupling", "program": "our DFT code", "structure_from": "r²SCAN", "spin_orbit_shift_from": {"formation energy": "r²SCAN+SOC in our DFT code"}, "values": {"formation energy": -1.51}, "vCPU_hours": 0.59, "longest_run": "Our DFT code, r²SCAN+SOC single point with band energies (56 atoms, 4 k-points, bands at 14 k-points): 2.2 min on 16 vCPUs (AMD EPYC)"}], "hybrid functionals": [{"method": "B3LYP", "program": "our DFT code", "caution": "Some of these results are doubtful; see the notes after them.", "values": {"formation energy": -1.502}, "volume_above_measured_percent": 18.3, "vCPU_hours": 7.5, "longest_run": "Our DFT code, B3LYP relaxation (56 atoms, 2 k-points, 16 steps): 6.2 min on 32 vCPUs (AMD EPYC)"}, {"method": "HSE06", "program": "our DFT code", "values": {"formation energy": -1.449}, "volume_above_measured_percent": 3.5, "vCPU_hours": 5.9, "longest_run": "Our DFT code, r²SCAN single point (56 atoms, 30 k-points): 5.2 min on 4 vCPUs (Intel Xeon Platinum 8375C)"}, {"method": "HSE06+D3", "program": "our DFT code", "values": {"formation energy": -1.48}, "volume_above_measured_percent": -5.3, "vCPU_hours": 5.7, "longest_run": "Our DFT code, HSE06+D3 relaxation (56 atoms, 4 k-points, 10 steps): 5.6 min on 32 vCPUs (AMD EPYC)"}, {"method": "HSEsol", "program": "our DFT code", "values": {"formation energy": -1.465}, "volume_above_measured_percent": -1.5, "vCPU_hours": 384, "H100_GPU_hours": 0.0011, "longest_run": "Our DFT code, HSEsol single point with band energies, unfinished (56 atoms, 4 k-points, bands at 2 k-points): 10 h on 32 vCPUs (AMD EPYC)"}, {"method": "PBE0", "program": "our DFT code", "values": {"formation energy": -1.47}, "volume_above_measured_percent": 3.3, "vCPU_hours": 7.2, "longest_run": "Our DFT code, r²SCAN relaxation (56 atoms, 30 k-points, 10 steps): 6.0 min on 16 vCPUs (Intel Xeon)"}, {"method": "r²SCAN0", "program": "our DFT code", "values": {"formation energy": -1.603}, "volume_above_measured_percent": 2.5, "vCPU_hours": 9.0, "longest_run": "Our DFT code, r²SCAN relaxation (56 atoms, 30 k-points, 10 steps): 5.9 min on 16 vCPUs (Intel Xeon)"}, {"method": "r²SCANh", "program": "our DFT code", "values": {"formation energy": -1.55}, "volume_above_measured_percent": 3.1, "vCPU_hours": 5.5, "longest_run": "Our DFT code, r²SCAN single point (56 atoms, 30 k-points): 5.2 min on 4 vCPUs (Intel Xeon Platinum 8375C)"}, {"method": "HSE06, corrected for spin–orbit coupling", "program": "our DFT code", "structure_from": "HSE06", "spin_orbit_shift_from": {"formation energy": "r²SCAN+SOC in our DFT code"}, "values": {"formation energy": -1.449}, "vCPU_hours": 6.7, "longest_run": "Our DFT code, HSE06+SOC single point (56 atoms, 4 k-points): 11 min on 32 vCPUs (AMD EPYC)"}]}, "without_a_value": [{"methods": ["HSE06 in VASP"], "why": "It gave no result. The cell is over our size limit for HSE06 in VASP, which counts its volume, electrons and k-points."}, {"methods": ["r²SCAN in ABINIT"], "why": "It gave no result. Our own script stopped ABINIT's run of band energies, because its log had been silent for 30 minutes. But ABINIT logs only the first k-point of such a run, so it was probably still working. That is listed as an error, though the stop was ours."}, {"methods": ["SCAN in VASP"], "why": "It gave no result. The electrons did not reach self-consistency."}, {"methods": ["OFR2 in VASP"], "why": "Our set-up doesn't run it."}], "notes_on_the_results": {"notes_on_several_methods": [{"methods": ["BLYP", "revPBE", "RPBE", "B3LYP"], "note": "Its relaxation moved far from the starting structure, so its bonding may differ from the real crystal's."}]}}